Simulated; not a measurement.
{"material": "amorphous Si₀.₅Zn₀.₅O₀.₉₁N₀.₃₉ on Si", "family": "amorphous insulators on silicon, germanium and other cubic channels", "design": {"channel": "Si", "host": "Zn", "guest": "Si", "share": 0.5, "nitrogen": 0.3}, "what": "one cell of amorphous Si₀.₅Zn₀.₅O₀.₉₁N₀.₃₉", "formula": "Zn28N22O51Si28", "method": "Quenched from the melt with the learned potential PET-MAD, which also gave the vibrations, and relaxed with its cell in r²SCAN (our DFT code). The gap with vibrations is from one snapshot, so its difference from the gap at rest is noisy. A gap is at Γ. It passes over one filled level for every 20 anions, and up to as many empty ones that are spread over fewer than ten atoms. The optical permittivity is from r²SCAN in VASP.", "check_against_measurements": {"summary": "This method failed its check, against internal photoemission from one group on 12 channels and photoemission from seven groups on silicon. Between channels, a change in the insulator's conduction edge over the channel's valence edge was 0.68 eV off (root mean square), where 0.5 was allowed and predicting no change gives 0.70. A change of insulator was 0.69 eV off for electrons, against 0.64, and 0.87 for holes, against 0.92. Without silica, both were about twice as far off as predicting no change. Against internal photoemission, the conduction edges of insulators other than silica lay 0.5 eV too low on silicon, on average, and 0.5 eV too high on germanium. Barriers for holes were 0.7 eV too high on average, and Al₂O₃'s and HfO₂'s on silicon 0.9 to 2.3 eV too high. Nine of the alloy channels weren't compared, SiGe among them. The channel's gap, which the barrier for electrons subtracts, is unchecked, as are the density, the permittivity and the bonds.", "properties": {}}, "caveats": ["By our own rule, a cell is partly crystallised if its cations' strongest Bragg peak is over half a perfect crystal's. Glassy ones have 0.15 to 0.4 of it, and some lie between.", "The hybrid's gaps of these glasses can miss those of real films by about 2 eV either way. Silica's is 9.9 eV against a measured 8.9 (Afanas'ev and Stesmans, 2000)."], "quench_ps": 15.0, "partly_crystallised": false, "density_g_cm3": 3.417, "optical_permittivity_zz": 3.028, "gap_ev": {"r2scan": 2.673, "hse06": 3.723, "dielectric_dependent_pbe0": 5.175, "dielectric_dependent_pbe0_with_vibrations": 4.986}, "cations": {"Si": {"anions_around": 3.964, "median_bond_angstrom": 1.659}, "Zn": {"anions_around": 3.357, "median_bond_angstrom": 1.955}}, "largest_force_left_ev_angstrom": 0.048, "structure_from_learned_potential": {"lattice_angstrom": [[12.269, 0.0, 0.0], [0.0, 12.269, 0.0], [0.0, 0.0, 12.269]], "sites_fractional": [["N", 0.519, 0.6394, 0.4105], ["Si", 0.0246, 0.6342, 0.0685], ["Zn", 0.2525, 0.5316, 0.8414], ["O", 0.0006, 0.1806, 0.1149], ["O", 0.9835, 0.4252, 0.4319], ["Si", 0.53, 0.6936, 0.5389], ["Zn", 0.2547, 0.7235, 0.9616], ["Si", 0.4136, 0.7125, 0.7503], ["N", 0.1089, 0.9767, 0.3893], ["O", 0.4102, 0.0707, 0.8346], ["O", 0.7066, 0.6957, 0.9497], ["Si", 0.1312, 0.3309, 0.9178], ["O", 0.5506, 0.3878, 0.5806], ["O", 0.0484, 0.2688, 0.3054], ["O", 0.7024, 0.9971, 0.2589], ["N", 0.4022, 0.427, 0.3611], ["N", 0.9546, 0.0788, 0.9211], ["Zn", 0.4402, 0.948, 0.9424], ["Zn", 0.5513, 0.2093, 0.0885], ["N", 0.8444, 0.6657, 0.6781], ["Si", 0.3144, 0.3588, 0.4404], ["N", 0.685, 0.1726, 0.0085], ["N", 0.0978, 0.7264, 0.9986], ["O", 0.0399, 0.6813, 0.7751], ["O", 0.5832, 0.8853, 0.9198], ["Si", 0.4222, 0.4176, 0.2163], ["Zn", 0.2169, 0.9589, 0.0248], ["O", 0.8933, 0.8976, 0.2982], ["O", 0.3121, 0.0112, 0.1879], ["Zn", 0.444, 0.491, 0.6151], ["O", 0.3016, 0.6707, 0.8045], ["O", 0.4974, 0.0572, 0.0822], ["O", 0.3052, 0.6361, 0.3504], ["Si", 0.9093, 0.6672, 0.2731], ["O", 0.1871, 0.3879, 0.4156], ["N", 0.087, 0.983, 0.0973], ["Zn", 0.669, 0.0011, 0.0165], ["N", 0.0228, 0.6878, 0.3482], ["O", 0.2194, 0.2326, 0.6808], ["Si", 0.9484, 0.2213, 0.2305], ["Si", 0.949, 0.1995, 0.8476], ["O", 0.1379, 0.3839, 0.0429], ["Zn", 0.0292, 0.8443, 0.3741], ["Si", 0.671, 0.4015, 0.6186], ["O", 0.7842, 0.8714, 0.615], ["O", 0.6866, 0.8662, 0.1026], ["N", 0.8149, 0.2411, 0.8289], ["Si", 0.4431, 0.024, 0.2018], ["Zn", 0.814, 0.7906, 0.0606], ["Si", 0.8779, 0.9758, 0.8638], ["O", 0.4979, 0.3301, 0.1612], ["Si", 0.4164, 0.5698, 0.3426], ["Zn", 0.1678, 0.9838, 0.2479], ["Si", 0.9775, 0.6921, 0.6584], ["O", 0.6701, 0.7894, 0.7563], ["Si", 0.4471, 0.9187, 0.6082], ["O", 0.2755, 0.5608, 0.0032], ["O", 0.8861, 0.4565, 0.785], ["Zn", 0.7786, 0.2872, 0.0622], ["O", 0.659, 0.7885, 0.3088], ["O", 0.2018, 0.2212, 0.922], ["N", 0.3263, 0.8595, 0.995], ["N", 0.3276, 0.2249, 0.4762], ["Zn", 0.0268, 0.521, 0.8259], ["O", 0.9924, 0.8107, 0.5945], ["Si", 0.8368, 0.0058, 0.2481], ["O", 0.2979, 0.4222, 0.1687], ["Si", 0.6377, 0.885, 0.2239], ["Si", 0.4971, 0.1137, 0.7412], ["N", 0.5375, 0.0101, 0.6597], ["Zn", 0.2811, 0.1525, 0.8206], ["Si", 0.1013, 0.1735, 0.6377], ["O", 0.3262, 0.3936, 0.5797], ["O", 0.5054, 0.6995, 0.8481], ["Zn", 0.0684, 0.8287, 0.1222], ["O", 0.0113, 0.1961, 0.731], ["N", 0.1496, 0.4264, 0.8226], ["O", 0.36, 0.9829, 0.5306], ["O", 0.0214, 0.5831, 0.5967], ["N", 0.4931, 0.8926, 0.2277], ["O", 0.0006, 0.2972, 0.9196], ["N", 0.9265, 0.7101, 0.142], ["O", 0.6841, 0.4007, 0.7498], ["O", 0.4667, 0.5465, 0.218], ["O", 0.4008, 0.8401, 0.7072], ["Zn", 0.6674, 0.6355, 0.3409], ["Si", 0.7108, 0.1555, 0.8705], ["N", 0.1048, 0.5539, 0.1552], ["Zn", 0.7937, 0.5687, 0.9593], ["Zn", 0.1717, 0.6606, 0.2712], ["Zn", 0.345, 0.8362, 0.1538], ["O", 0.7595, 0.415, 0.9552], ["O", 0.0668, 0.2357, 0.5223], ["O", 0.9506, 0.5464, 0.994], ["Zn", 0.0091, 0.7823, 0.8854], ["Zn", 0.9959, 0.4233, 0.1187], ["O", 0.2016, 0.8056, 0.2154], ["O", 0.4784, 0.107, 0.2957], ["O", 0.8658, 0.0115, 0.1132], ["O", 0.4264, 0.2132, 0.6841], ["O", 0.9184, 0.0228, 0.5503], ["Zn", 0.6704, 0.9586, 0.7244], ["O", 0.6607, 0.6927, 0.5639], ["Zn", 0.2014, 0.9868, 0.5089], ["Zn", 0.8659, 0.5126, 0.6345], ["Si", 0.9131, 0.918, 0.6212], ["Si", 0.6167, 0.7647, 0.8785], ["O", 0.8851, 0.8636, 0.9349], ["N", 0.4529, 0.6396, 0.6382], ["Zn", 0.0393, 0.5722, 0.447], ["N", 0.8841, 0.1251, 0.3014], ["Si", 0.7904, 0.3783, 0.8299], ["O", 0.8807, 0.3309, 0.1786], ["Si", 0.213, 0.4864, 0.0916], ["Si", 0.0695, 0.3263, 0.4229], ["Zn", 0.8265, 0.4669, 0.4085], ["Si", 0.9808, 0.0614, 0.0602], ["N", 0.7494, 0.0228, 0.846], ["N", 0.8093, 0.5845, 0.3103], ["O", 0.5015, 0.8266, 0.522], ["O", 0.6009, 0.175, 0.7963], ["O", 0.138, 0.0502, 0.6337], ["Si", 0.7436, 0.7475, 0.6517], ["N", 0.7777, 0.4205, 0.5453], ["Zn", 0.4941, 0.7995, 0.354], ["O", 0.9367, 0.9379, 0.751], ["Zn", 0.9779, 0.0634, 0.4148], ["Si", 0.329, 0.2586, 0.6086], ["Zn", 0.403, 0.1036, 0.4237]]}, "structure_after_r2scan": {"lattice_angstrom": [[12.253, 0.164, -0.053], [0.164, 11.905, 0.338], [-0.053, 0.338, 12.477]], "sites_fractional": [["N", 0.5155, 0.6403, 0.4215], ["Si", 0.0192, 0.6371, 0.0817], ["Zn", 0.2647, 0.5249, 0.8643], ["O", 0.9563, 0.1806, 0.1039], ["O", 0.981, 0.4214, 0.4154], ["Si", 0.5275, 0.6932, 0.5468], ["Zn", 0.245, 0.7364, 0.9563], ["Si", 0.4146, 0.7082, 0.7559], ["N", 0.1234, 0.9803, 0.388], ["O", 0.4134, 0.0769, 0.8282], ["O", 0.7037, 0.6932, 0.9571], ["Si", 0.1425, 0.3131, 0.9359], ["O", 0.5506, 0.3961, 0.5875], ["O", 0.039, 0.2504, 0.3026], ["O", 0.6949, 0.998, 0.2464], ["N", 0.4072, 0.4233, 0.3609], ["N", 0.9521, 0.0659, 0.9198], ["Zn", 0.4237, 0.926, 0.9051], ["Zn", 0.5638, 0.2266, 0.0854], ["N", 0.8495, 0.6608, 0.6784], ["Si", 0.31, 0.3575, 0.4309], ["N", 0.6875, 0.1713, 0.0004], ["N", 0.0921, 0.7205, 0.9961], ["O", 0.0503, 0.6648, 0.7679], ["O", 0.5766, 0.886, 0.9116], ["Si", 0.4288, 0.4246, 0.2194], ["Zn", 0.2259, 0.0239, 0.0235], ["O", 0.8696, 0.8612, 0.2998], ["O", 0.3041, 0.0421, 0.1714], ["Zn", 0.4295, 0.4891, 0.615], ["O", 0.3027, 0.6706, 0.8126], ["O", 0.5008, 0.0774, 0.0871], ["O", 0.3023, 0.6347, 0.3626], ["Si", 0.9074, 0.7222, 0.2849], ["O", 0.1837, 0.3799, 0.3924], ["N", 0.0895, 0.9969, 0.1019], ["Zn", 0.6386, 0.0034, 0.0169], ["N", 0.0339, 0.6994, 0.3501], ["O", 0.2159, 0.2265, 0.6772], ["Si", 0.9335, 0.2108, 0.2307], ["Si", 0.9531, 0.1927, 0.8449], ["O", 0.1415, 0.3723, 0.0524], ["Zn", 0.0826, 0.8333, 0.3928], ["Si", 0.6726, 0.4098, 0.6176], ["O", 0.7835, 0.8732, 0.6142], ["O", 0.6703, 0.8591, 0.1046], ["N", 0.8203, 0.2414, 0.8259], ["Si", 0.4344, 0.0404, 0.1964], ["Zn", 0.813, 0.8, 0.0651], ["Si", 0.8755, 0.9666, 0.8593], ["O", 0.5142, 0.3468, 0.1617], ["Si", 0.4173, 0.5716, 0.3493], ["Zn", 0.17, 0.9863, 0.2422], ["Si", 0.9821, 0.6832, 0.6554], ["O", 0.6716, 0.7854, 0.7577], ["Si", 0.4514, 0.9238, 0.6133], ["O", 0.273, 0.5595, 0.0136], ["O", 0.9068, 0.4463, 0.7757], ["Zn", 0.7948, 0.2775, 0.0527], ["O", 0.6403, 0.8016, 0.3223], ["O", 0.2128, 0.1919, 0.9452], ["N", 0.3049, 0.8816, 0.9858], ["N", 0.3231, 0.221, 0.4774], ["Zn", 0.0554, 0.4921, 0.7901], ["O", 0.9952, 0.8084, 0.593], ["Si", 0.8284, 0.9847, 0.2432], ["O", 0.3043, 0.4136, 0.1744], ["Si", 0.622, 0.8875, 0.2211], ["Si", 0.4999, 0.1236, 0.7375], ["N", 0.5388, 0.02, 0.6566], ["Zn", 0.2833, 0.167, 0.8177], ["Si", 0.0982, 0.1663, 0.6355], ["O", 0.3137, 0.398, 0.5656], ["O", 0.5082, 0.692, 0.8512], ["Zn", 0.0886, 0.8366, 0.1009], ["O", 0.012, 0.1907, 0.7285], ["N", 0.1808, 0.4033, 0.8344], ["O", 0.3594, 0.9879, 0.5373], ["O", 0.0243, 0.5725, 0.5927], ["N", 0.4771, 0.8992, 0.2226], ["O", 0.0148, 0.2819, 0.9159], ["N", 0.9332, 0.7255, 0.149], ["O", 0.6957, 0.419, 0.7453], ["O", 0.4618, 0.5601, 0.224], ["O", 0.407, 0.8444, 0.7162], ["Zn", 0.6727, 0.6493, 0.3644], ["Si", 0.7129, 0.157, 0.8656], ["N", 0.106, 0.5475, 0.1652], ["Zn", 0.795, 0.5673, 0.9749], ["Zn", 0.1743, 0.6585, 0.2697], ["Zn", 0.347, 0.8454, 0.1355], ["O", 0.772, 0.4136, 0.9471], ["O", 0.0679, 0.2326, 0.5186], ["O", 0.9405, 0.5427, 0.0273], ["Zn", 0.0013, 0.7592, 0.8759], ["Zn", 0.9871, 0.4318, 0.1531], ["O", 0.2121, 0.8085, 0.2087], ["O", 0.4691, 0.1126, 0.2949], ["O", 0.8652, 0.9842, 0.1135], ["O", 0.4235, 0.2293, 0.6832], ["O", 0.9201, 0.0274, 0.5493], ["Zn", 0.6738, 0.9631, 0.7198], ["O", 0.659, 0.6884, 0.5734], ["Zn", 0.2051, 0.9928, 0.5126], ["Zn", 0.8681, 0.507, 0.6267], ["Si", 0.9134, 0.9165, 0.6214], ["Si", 0.6169, 0.7613, 0.8786], ["O", 0.8781, 0.8462, 0.9263], ["N", 0.4485, 0.6387, 0.6452], ["Zn", 0.0311, 0.5703, 0.4407], ["N", 0.8839, 0.0979, 0.2959], ["Si", 0.8019, 0.3833, 0.8243], ["O", 0.8682, 0.3319, 0.1916], ["Si", 0.2112, 0.4784, 0.0999], ["Si", 0.0672, 0.3183, 0.4103], ["Zn", 0.825, 0.4804, 0.4057], ["Si", 0.9708, 0.0528, 0.0589], ["N", 0.7497, 0.0228, 0.8368], ["N", 0.8194, 0.6221, 0.3327], ["O", 0.5019, 0.8316, 0.5288], ["O", 0.6024, 0.1853, 0.7902], ["O", 0.136, 0.0388, 0.636], ["Si", 0.744, 0.7449, 0.6549], ["N", 0.7766, 0.4219, 0.5396], ["Zn", 0.4794, 0.8047, 0.3566], ["O", 0.937, 0.9311, 0.7489], ["Zn", 0.981, 0.0483, 0.4133], ["Si", 0.3224, 0.2595, 0.6034], ["Zn", 0.4056, 0.1025, 0.4247]]}, "run_times": ["r²SCAN and HSE06 on the channel's crystal in our DFT code (8 atoms): 26 s on 16 vCPUs (Intel Xeon).", "melt, quench and vibrations of the glass with PET-MAD, 6 runs (129 atoms): 1,399 to 3,951 s each on 4 vCPUs (AMD EPYC, Intel Xeon).", "r²SCAN relaxation of the glass in our DFT code, 6 runs (129 atoms): 136 to 1,018 s each on 16 vCPUs (Intel Xeon).", "levels of the glass in our DFT code, once with HSE06 and twice with dielectric-dependent PBE0, 6 runs (129 atoms): 317 to 816 s each on 16 vCPUs (AMD EPYC, Intel Xeon).", "melt and quench of the insulator on the channel with PET-MAD, 10 runs (254 atoms): 746 to 2,133 s each on 16 vCPUs (AMD EPYC, Intel Xeon).", "r²SCAN relaxation of the stack in our DFT code, 10 runs (254 atoms): 187 to 436 s each on 16 vCPUs (AMD EPYC, Intel Xeon)."]}